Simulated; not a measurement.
{"property": "capture of carriers at a defect's level", "host": "cubic BN", "formula": "BN", "space_group": "F-43m", "defect": "Mn on a site of B", "symbol": "Mn_B", "level": "(+1/0)", "method": "Every value is calculated by DFT, and not measured, in our plane-wave PAW DFT code. Each is under its method's name: the screened hybrid HSE06; DD-r²SCAN, which is r²SCAN with a share of 1/ε∞ = 0.224 of unscreened exact exchange; the middle-range hybrid HISS; or plain r²SCAN, whose gap is too narrow. The cell has 216 sites, on r²SCAN's lattice, with one mean-value k-point and smooth cutoffs centred on 480 eV (HSE06 and HISS) and 510 eV (DD-r²SCAN and r²SCAN). Each charge's start came from a search of many sites, shapes and spins in r²SCAN and HSE06. HSE06 relaxed those starts. To find two states that a downhill path joins, one charge's structure is then given the other charge and relaxed. Each method relaxed both states at those spins, and followed each along the line through the minima, with closed shells kept unpolarised. Lower electronic states were searched for at both minima's structures, and not at the other points. The points take a looser SCF tolerance than the default, which moved a test's energy by under 0.2 meV. Where the carrier leaves its orbital on the defect, the difference of the two curves is extended as a straight line. Levels have Kumagai and Oba's correction (Phys. Rev. B 89, 195205), and count from that method's own band edges. The ions beyond the cell are added, as a second vibration that a point charge displaces, to the relaxation energies, Huang–Rhys factors, light, barriers and cross-sections. Cross-sections follow Alkauskas, Yan and Van de Walle (Phys. Rev. B 90, 075202), on each method's anharmonic curves. All take HSE06's electron–phonon coupling with the bands within 26 meV of the edge, uncorrected for the cell's charge, and a point charge's Sommerfeld factor at HSE06's harmonic mean mass. That analysis is by our own code. There is no spin–orbit coupling, dispersion term, vibrational entropy or narrowing of the gap by vibrations.", "lab_check": {"result": "This kind missed most of the marks that were set before it was compared with measurements. Only its levels passed. The figures are HSE06's, mostly for Si, Ge and GaN, and no gate oxide or silicon nitride was checked.", "levels": "Passed in HSE06 and DD-r²SCAN, and missed in the other two. 55 of 57 were found, and missed by 0.13 eV on average (10% of the gap), and by up to 0.67. DD-r²SCAN's missed by 0.13, HISS's by 0.18 and r²SCAN's by 0.28. Differences within a host missed by 0.14 eV, which is 90% of their mean size, though those over 0.2 eV had the right sign in 93% of pairs. The only three in oxides (Ga₂O₃ and ZnO) were all about 0.4 eV too shallow (34 to 71% of their depth). HSE06's gaps of GaN and AlN are 8% too narrow, and the other hybrids' 5 to 16% too wide. Oxides' gaps may be further off.", "relaxation_energies": "Missed. 20 were too large by 0.17 eV on average (53% of the measured mean), as an offset and not a factor, and the other hybrids' were larger still. In GaN about 0.07 eV of that comes from how the measured ones are defined. Changes within a host were good to 28%, and those over 0.1 eV had the right sign in 96% of pairs. Ten phonon energies were 37% too low, largely as they leave out the ions beyond the cell.", "light": "Missed. All 16 energies were too low, by 0.45 eV on average (17%; DD-r²SCAN's missed by 12% and HISS's by 11%) and by up to 1.3 in ZnO, though changes over 0.2 eV within a host all had the right sign. Ten widths in GaN were within 11% on average, but their order was unreliable.", "cross_sections": "Missed badly. 30 of 44 got a value. The 16 that release under three times their relaxation energy were off by a median factor of 10, and by up to 10⁵. The other 14 were off by a median factor of about 6,000, and by up to 10¹⁰ or more, nearly all too low, as were all 7 at attractive centres.", "barriers": "Missed. The cross-sections' own had a value for only 11, which missed by 0.02 eV on average, or as much as their size. Of the 16 classical barriers on the curves, 8 were under 0.1 eV, and the rest were 0.12 to 2.3 eV. So a high barrier or a small cross-section here doesn't show that the real capture is slow."}, "known_error": "A random sample, of 69 levels of 25 defects, was repeated in HSE06 in a cell about twice as large, at one k-point. In gaps over 2 eV the levels moved by 0.3% of the gap on average, the relaxation energies by 1.5% of their mean and the barriers by 5% of theirs. In narrower gaps those were 1.3%, 7% and 27%, the last mostly in a few cases. Cross-sections typically moved under twofold, but at worst by over 10⁵ (in Ge). By the later, fuller set of those repeats, about one in nine distances between the minima, and one in seven Huang–Rhys factors, moved by 10% or more. Searching 26 crossings in all coordinates changed their barriers by about 20% of their mean, and lowered 5 by over 0.1 eV. In a small cell, VASP's HSE06 repeated 172 sums of the two relaxation energies to 0.3% of their mean in the wider gaps, and to 0.5% in the narrower. In one more it ended in another electronic state, and was 55% higher. A barrier that rests on an extended curve is rough. Searching 47 defects again, with three times the random moves, found a state that was over 0.1 eV lower at 5 of their 154 stable charges (3%), all in oxides.", "definitions": "Q is the mass-weighted distance along the straight line from the higher charge's minimum (x = 0) to the lower's (x = 1). A charge's relaxation energy is its energy at the other's structure above its own minimum. Its phonon energy is from the cell's curvature along Q about that minimum, and its Huang–Rhys factor counts the phonons in its relaxation. A barrier on the curves is the least classical energy at which the two states meet, with the carrier at its band's edge. Tunnelling or a crossing off the line can make a real activation energy far lower, and a repulsive centre's field adds to it. Marcus's is (released − λ)²/4λ, for the mean relaxation energy λ, where the two are within twofold. A capture is inverted if it releases more than the final charge's relaxation energy. Light's energies are vertical ones, between the level and that band's edge. They're given where they lie in the gap and both charges keep the carrier on the defect, and don't show that it glows. A width is at half height, for a Gaussian. It takes one vibration along the line for all those in the cell, and so is narrower than they would give wherever soft and stiff ones both take part. A cross-section is for direct capture by many phonons alone, into one final structure, and is the coefficient over √(3kT/m), with the density-of-states mass. It leaves out capture through excited or hydrogen-like states, other vibrations, Auger capture and light, so a real one can be far larger. The carrier is taken to be in its band, though many oxides trap holes by themselves. A host's atom between the sites, with an empty site beside it, has sometimes just swung aside by about 1 Å, with its bonds whole. A small v is a vacancy.", "notes_with_values_in_HSE06_unless_they_name_another_method": ["Some of these results are doubtful; see the notes after them."], "band_gap_eV": {"HSE06": 5.79, "DD-r²SCAN": 6.68, "HISS": 6.65, "r²SCAN": 5.0}, "level_above_valence_band_eV": {"HSE06": 2.3, "DD-r²SCAN": 2.52, "HISS": 2.43, "r²SCAN": 2.07}, "distance_between_the_minima_u½Å": {"HSE06": 1.26, "DD-r²SCAN": 1.29, "HISS": 1.05, "r²SCAN": 1.35}, "longest_move_of_an_atom_Å": {"HSE06": 0.13, "DD-r²SCAN": 0.13, "HISS": 0.11, "r²SCAN": 0.14}, "part_of_each_relaxation_energy_from_ions_beyond_the_cell_eV": 0.15, "states": [{"charge": 1, "net_spin_μB": 1, "structure_in_HSE06": "One Mn lies on a 4-fold site of B, with 4 N at 1.74 to 1.75 Å.", "relaxation_energy_eV": {"HSE06": 0.68, "DD-r²SCAN": 0.73, "HISS": 0.68, "r²SCAN": 0.66}, "phonon_energy_meV": {"HSE06": 53, "DD-r²SCAN": 55, "HISS": 64, "r²SCAN": 49}, "Huang_Rhys_factor": {"HSE06": 11.0, "DD-r²SCAN": 11.0, "HISS": 9.3, "r²SCAN": 12.0}}, {"charge": 0, "net_spin_μB": 2, "structure_in_HSE06": "One Mn lies on a 4-fold site of B, with 4 N at 1.77 to 1.81 Å.", "relaxation_energy_eV": {"HSE06": 0.63, "DD-r²SCAN": 0.69, "HISS": 0.68, "r²SCAN": 0.6}, "phonon_energy_meV": {"HSE06": 52, "DD-r²SCAN": 54, "HISS": 66, "r²SCAN": 48}, "Huang_Rhys_factor": {"HSE06": 10.0, "DD-r²SCAN": 11.0, "HISS": 9.0, "r²SCAN": 10.0}}], "electron_capture": {"reaction": "Mn_B(+1) + e⁻ → Mn_B(0)", "centre": "attractive", "energy_released_eV": {"HSE06": 3.48, "DD-r²SCAN": 4.16, "HISS": 4.22, "r²SCAN": 2.93}, "barrier_rests_on_an_extended_curve_in": "HSE06, DD-r²SCAN, HISS and r²SCAN", "barrier_on_the_curves_eV": {"HSE06": "over 2.5", "DD-r²SCAN": "over 2.5", "HISS": "over 2.5", "r²SCAN": "over 2.5"}, "Marcus's_barrier_eV": {"HSE06": "over 2.5", "DD-r²SCAN": "over 2.5", "HISS": "over 2.5", "r²SCAN": 2.07}, "emitted_light_eV": {"HSE06": 2.85, "DD-r²SCAN": 3.46, "HISS": 3.54, "r²SCAN": 2.32}, "its_width_at_0_K_eV": {"HSE06": 0.49, "DD-r²SCAN": 0.52, "HISS": 0.54, "r²SCAN": 0.47}, "absorbed_light_that_frees_the_carrier_eV": {"HSE06": 4.16, "DD-r²SCAN": 4.89, "HISS": 4.9, "r²SCAN": 3.59}, "doubts_on_the_cross_section": "In HSE06 the capture releases over three times its relaxation energy, where one vibration gives far too little, and other routes usually take over. An attractive centre often captures much faster through its hydrogen-like states.", "direct_multiphonon_cross_section_at_300_K_cm²": {"HSE06": "under 1e-24", "DD-r²SCAN": "under 1e-24", "HISS": "under 1e-24", "r²SCAN": 4.5e-24}, "in_HSE06": {"coupling_eV_per_u½Å": 0.091, "coupling_taken_at": "Mn_B(0)", "Sommerfeld_factor_at_300_K": 14.0}}, "hole_capture": {"reaction": "Mn_B(0) + h⁺ → Mn_B(+1)", "centre": "neutral", "energy_released_eV": {"HSE06": 2.3, "DD-r²SCAN": 2.52, "HISS": 2.43, "r²SCAN": 2.07}, "Marcus's_barrier_eV": {"HSE06": 1.04, "DD-r²SCAN": 1.15, "HISS": 1.12, "r²SCAN": 0.81}, "emitted_light_eV": {"HSE06": 1.63, "DD-r²SCAN": 1.79, "HISS": 1.75, "r²SCAN": 1.4}, "its_width_at_0_K_eV": {"HSE06": 0.54, "DD-r²SCAN": 0.55, "HISS": 0.56, "r²SCAN": 0.52}, "absorbed_light_that_frees_the_carrier_eV": {"HSE06": 2.93, "DD-r²SCAN": 3.21, "HISS": 3.12, "r²SCAN": 2.67}, "doubts_on_the_cross_section": "In HSE06 the capture releases over three times its relaxation energy, where one vibration gives far too little, and other routes usually take over.", "direct_multiphonon_cross_section_at_300_K_cm²": {"HSE06": 5.8e-21, "DD-r²SCAN": 6.8e-22, "HISS": 1.3e-21, "r²SCAN": 5.5e-20}, "its_range_among_the_hybrids_in_decades": 0.9, "in_HSE06": {"coupling_eV_per_u½Å": 0.064, "coupling_taken_at": "Mn_B(0)", "Sommerfeld_factor_at_300_K": 1.0, "coefficient_at_300_K_cm³_per_s": 6.7e-14, "cross_section_cm²": {"150 K": 3.6e-21, "450 K": 1.4e-20}, "its_activation_energy_near_300_K_eV": 0.04}}, "agreement_between_methods": {"the_level_lies": {"in the gap's lower half": "HSE06, DD-r²SCAN, HISS and r²SCAN"}, "the_lower_barrier_on_the_curves_is": {"the hole's": "HSE06, DD-r²SCAN, HISS and r²SCAN"}, "the_electron's_capture_is": {"inverted": "HSE06, DD-r²SCAN, HISS and r²SCAN"}, "the_hole's_capture_is": {"inverted": "HSE06, DD-r²SCAN, HISS and r²SCAN"}, "range_of_λ_among_the_hybrids_as_percent_of_its_mean": 8}, "atoms_in_HSE06": {"orbital_that_takes_the_carrier": "By Löwdin's projections at x = 0.5 and one k-point, which can make like atoms differ, it has 56% on Mn1 (mostly d), 14% on N4 (mostly p) and 12% on N3 (mostly p), and 1% on the half of the atoms that is furthest from the defect.", "bonds_and_near_distances_that_change_most_Å_from_+1_to_0": ["N1–Mn1 1.744 → 1.810", "N2–Mn1 1.744 → 1.810", "B3–N3 1.555 → 1.494", "B4–N4 1.554 → 1.493", "N1–B1 1.570 → 1.534", "B2–N2 1.569 → 1.534"], "columns": "atom | place at x = 0, in Å from the defect's middle | move to x = 1, in Å | moments at x = 0 and 1, in μB | Bader charges likewise", "nearest_atoms": ["Mn1 | 0.00 0.00 0.00 | 0.00 -0.13 0.00 | 0.97 1.69 | 1.55 1.44", "N1 | 1.00 1.00 1.02 | 0.00 0.00 -0.02 | 0.00 0.01 | -1.91 -2.04", "N2 | -1.00 1.00 -1.02 | 0.00 0.00 0.02 | 0.00 0.01 | -1.91 -2.04", "N3 | 1.00 -1.00 -1.02 | 0.09 -0.01 -0.07 | 0.00 0.05 | -1.91 -2.09", "N4 | -1.00 -1.00 1.02 | -0.09 -0.01 0.07 | 0.00 0.05 | -1.92 -2.10", "B1 | 1.84 1.84 0.00 | -0.01 -0.02 0.01 | 0.01 0.01 | 2.24 2.24", "B2 | -1.84 1.84 0.00 | 0.01 -0.02 -0.01 | 0.01 0.01 | 2.24 2.24", "B3 | 1.85 0.00 -1.85 | 0.02 -0.01 -0.01 | 0.00 0.01 | 2.24 2.25", "B4 | -1.85 0.00 1.85 | -0.02 -0.01 0.01 | 0.00 0.01 | 2.24 2.25"]}, "curves_in_HSE06": {"columns": "x | Q in u½Å | the cell's energy in eV above its own minimum, of Mn_B(+1) | of Mn_B(0). Brackets mark a point that the curve leaves out, as one charge's electrons are changing their state there or before it, and a dash one that wasn't obtained.", "points": ["-2.19 | -2.75 | 2.603 | –", "-1.61 | -2.03 | 1.403 | –", "-1.06 | -1.33 | 0.604 | –", "-0.51 | -0.65 | 0.141 | (0.883)", "0.00 | 0.00 | 0.000 | 0.479", "0.25 | 0.31 | 0.033 | 0.276", "0.50 | 0.63 | 0.132 | 0.125", "0.75 | 0.94 | 0.297 | 0.032", "1.00 | 1.26 | 0.529 | 0.000", "1.53 | 1.92 | 1.222 | 0.146", "2.05 | 2.58 | 2.200 | 0.619", "2.56 | 3.21 | 3.417 | 1.405", "3.10 | 3.89 | 5.006 | 2.602"]}, "host_crystal": {"primitive_cell_Å": ["1.8049 -1.8049 0.0000", "-1.8049 0.0000 -1.8049", "1.8049 1.8049 0.0000"], "supercell_matrix": [[-3, 0, 3], [-3, 0, -3], [-3, -6, -3]], "nearest_image_Å": 10.8, "means_over_directions_in_r²SCAN": {"optical_permittivity": 4.46, "static_permittivity": 6.93, "mean_longitudinal_optical_phonon_meV": 161}, "masses_of_one_band_and_valley_in_HSE06": {"electron": {"density_of_states": 0.41, "harmonic_mean": 0.37}, "hole": {"density_of_states": 1.0, "harmonic_mean": 0.49}}}, "notes_on_the_results": {"notes_with_values_in_HSE06_unless_they_name_another_method": ["At the other charge's structure Mn_B(+1) has a lower electronic state than the one whose values are given: by 0.17 eV in HSE06 (net spin 3 μB), 0.38 eV in DD-r²SCAN (net spin 3 μB), 0.13 eV in HISS (net spin 3 μB) and 0.13 eV in r²SCAN (net spin 3 μB).", "This Mn_B(0) lies 0.56 eV above the lowest that was found at that charge, which has a net spin of 4 μB against this one's 2. The level between the two charges' lowest states is at 1.74 eV from the valence band's edge.", "At its own structure Mn_B(0) has a lower electronic state than the one whose values are given: by 0.44 eV in HSE06 (net spin 4 μB), 0.57 eV in DD-r²SCAN (net spin 4 μB), 0.43 eV in HISS (net spin 4 μB) and 0.32 eV in r²SCAN (net spin 4 μB).", "At the other charge's structure Mn_B(0) has a lower electronic state than the one whose values are given: by 0.66 eV in HSE06 (net spin 0 μB), 0.56 eV in DD-r²SCAN (net spin 0 μB), 0.64 eV in HISS (net spin 0 μB) and 0.67 eV in r²SCAN (net spin 0 μB).", "One carrier changes the net spin by only 1 μB, so no single capture joins the two charges' lowest states.", "In DD-r²SCAN a second electron changes its orbital between the two states, so a real capture probably passes through an excited state."]}, "run_times": ["HSE06 relaxation and search for lower electronic states in our DFT code, 4 runs (216 atoms): 34 to 67 s each on one H100.", "HSE06 in our DFT code: both charges' relaxations, the points of both curves, and the searches for lower electronic states (216 atoms): 304 s on one H100.", "HSE06 relaxation of the perfect supercell, and band edges in the primitive cell, in our DFT code (216 atoms): 10 s on one H100.", "HSE06 electron–phonon couplings with the band edges in our DFT code (216 atoms): 98 s on one H100.", "DD-r²SCAN in our DFT code: both charges' relaxations, the points of both curves, and the searches for lower electronic states (216 atoms): 469 s on one H100.", "DD-r²SCAN relaxation of the perfect supercell, and band edges in the primitive cell, in our DFT code (216 atoms): 12 s on one H100.", "HISS in our DFT code: both charges' relaxations, the points of both curves, and the searches for lower electronic states (216 atoms): 457 s on one H100.", "HISS relaxation of the perfect supercell, and band edges in the primitive cell, in our DFT code (216 atoms): 22 s on one H100.", "r²SCAN in our DFT code: both charges' relaxations, the points of both curves, and the searches for lower electronic states (216 atoms): 1,308 s on 32 vCPUs (AMD EPYC 9755).", "r²SCAN relaxation of the perfect supercell, and band edges in the primitive cell, in our DFT code (216 atoms): 12 s on 32 vCPUs (AMD EPYC 9755)."]}